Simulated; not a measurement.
{"formula": "SrMgF4", "space_group": "P2_1", "property": "effective masses", "method": {"name": "r²SCAN without spin–orbit coupling or phonons, as the bare bands' conductivity masses, averaged over each edge's carriers at 300 K", "program": "The DFT code and BoltzTraP2 26.3.1", "known_error": "We have no test on bands as narrow as its holes', whose masses depend strongly on the functional, and whose real carriers often hop as small polarons, while in our tests the electrons' masses of 12 semiconductors were 8% off HSE06's."}, "notes": ["A carrier's mass is the harmonic mean over directions.", "The distance to the next band is the least at one k-point, among the states within 0.1 eV of the edge.", "Values are capped at 50 mₑ. A heavier mass is only rough, and the interpolation's noise can make it far too light.", "The remaining notes are on the crystal's structure and ground state.", "The gap of a halide in r²SCAN is typically 25 to 35% too narrow, by our tests."], "structure": {"cell": {"a": 7.473, "b": 16.888, "c": 7.801, "beta": 105}, "sites": [["Sr", "2a", 0.1576, 0, 0.1632], ["Sr", "2a", 0.1521, 0.67, 0.6604], ["Sr", "2a", 0.1681, 0.3349, 0.6652], ["Sr", "2a", 0.1821, 0.6799, 0.1679], ["Sr", "2a", 0.2151, 0.0187, 0.683], ["Sr", "2a", 0.2318, 0.3542, 0.1828], ["Mg", "2a", 0.3263, 0.8596, 0.4563], ["Mg", "2a", 0.3262, 0.8571, 0.9559], ["Mg", "2a", 0.3319, 0.1936, 0.9598], ["Mg", "2a", 0.3387, 0.1927, 0.4557], ["Mg", "2a", 0.3383, 0.5245, 0.4621], ["Mg", "2a", 0.3428, 0.5251, 0.9584], ["F", "2a", 0.0892, 0.9198, 0.8712], ["F", "2a", 0.0958, 0.5839, 0.3864], ["F", "2a", 0.0984, 0.9248, 0.4287], ["F", "2a", 0.1006, 0.2591, 0.9276], ["F", "2a", 0.113, 0.2598, 0.3744], ["F", "2a", 0.1118, 0.5888, 0.9134], ["F", "2a", 0.16, 0.7656, 0.4276], ["F", "2a", 0.171, 0.1002, 0.4007], ["F", "2a", 0.172, 0.4334, 0.9029], ["F", "2a", 0.177, 0.0989, 0.9388], ["F", "2a", 0.2124, 0.4256, 0.446], ["F", "2a", 0.2091, 0.756, 0.9098], ["F", "2a", 0.275, 0.1906, 0.6921], ["F", "2a", 0.2763, 0.859, 0.1942], ["F", "2a", 0.3372, 0.5467, 0.7099], ["F", "2a", 0.3495, 0.507, 0.2118], ["F", "2a", 0.3821, 0.8705, 0.7192], ["F", "2a", 0.3841, 0.2072, 0.2193], ["F", "2a", 0.4206, 0.9723, 0.4557], ["F", "2a", 0.4237, 0.9681, 0.0051], ["F", "2a", 0.4312, 0.3054, 0.9497], ["F", "2a", 0.4344, 0.634, 0.4464], ["F", "2a", 0.4515, 0.2982, 0.5249], ["F", "2a", 0.4521, 0.63, 0.0381]], "relaxed_in": "r²SCAN", "starting_structure": "a measured one from the Crystallography Open Database"}, "values": {"electron_mass_mₑ": 0.55, "electron_masses_by_direction_mₑ": {"normal to the bc plane": 0.52, "along b": 0.56, "along c": 0.59}, "electron_density_of_states_mass_mₑ": 0.55, "effective_density_of_conduction_states_at_300_K_per_cm3": 1e+19, "conduction_bottom_at": "Γ", "distance_to_the_next_conduction_band_eV": 0.37, "hole_mass_mₑ": 10, "hole_masses_by_direction_mₑ": {"at 2° from a": 3.5, "at 2° from the normal to the ab plane": "over 50", "along b": "over 50"}, "hole_density_of_states_mass_mₑ": 11, "effective_density_of_valence_states_at_300_K_per_cm3": 9.1e+20, "valence_top_at": "Γ", "distance_to_the_next_valence_band_eV": 0.0}, "ground_state": {"method": "r²SCAN", "program": "dft", "energy_above_hull_meV_per_atom": 16, "magnetic_order": "none"}, "notes_on_the_results": {"notes": ["Holes, whose edge lies at Γ: 3.47 mₑ at 2° from a, 86 at 2° from the normal to the ab plane and 790 along b, with a harmonic mean of 9.97. Their density-of-states mass, with all bands and valleys, is 11.0 mₑ. Two bands meet at the edge, to within 5 meV."]}, "run_times": {"this_property": ["r²SCAN single point with band energies, 8 runs (72 atoms, 12 k-points): from 69 s (bands at 24 k-points) to 10 min (bands at 160 k-points) on 16 vCPUs, summing to 37 min.", "BoltzTraP2, band interpolation and Boltzmann transport (72 atoms, 26 bands, 362 irreducible k-points): 15 s on 4 vCPUs (AMD EPYC).", "Together these used 9.8 vCPU-hours."]}}